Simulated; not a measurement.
{"formula": "La4Ni2Zn3", "space_group": "P2/m", "property": "surface energy and work function", "of": {"face": "(0 0 1)", "terminations": ["La, with La at 0.65 Å and Ni at 1.32 Å beneath it as cut", "Zn, with Zn at 0.38 Å beneath it as cut"]}, "method": {"name": "r²SCAN on a slab", "program": "our DFT code", "known_error": "In our r²SCAN tests, work functions were 0.2 eV too low on average and up to 0.7 (37 faces of 16 crystals), and five elements' mean surface energies within 21% of measurement; compounds' are untested."}, "notes": ["The slab has no spin, so any moment that Ni would take up at the face is left out.", "The surface stress is rough: in our test on one face of a metal, it went from 0.8 to 1.9 N/m with the mesh and the thickness.", "The cut breaks 28.9 La–Zn (3.20 to 3.53 Å), 3.6 La–La (3.25 Å) and 3.6 Ni–Zn (2.82 Å) bonds per nm², for the two new faces together.", "The slab's two sides differ, so its energy and stress are their means, and any pair of numbers is in the order of the terminations.", "The slab is bare and stoichiometric. A learned potential (PET-OMat) chose its cut and starting positions, from which r²SCAN relaxed it, with its middle held. A reconstruction may have been missed, and no other thickness was tried."], "values": {"mean_surface_energy_J_per_m2": 0.93, "work_function_eV": [2.59, 3.9], "mean_tensile_surface_stress_averaged_over_directions_N_per_m": -0.1, "outer_atoms_move_out_from_slab_middle_A": [{"La": 0.01}, {"Zn": -0.38}]}, "structure": {"cell": {"a": 7.291, "b": 3.791, "c": 7.914, "beta": 105.66}, "sites": [["La", "2m", 0.0777, 0, 0.7128], ["La", "2m", 0.3855, 0, 0.2013], ["Ni", "2n", 0.3431, 0.5, 0.8864], ["Zn", "1b", 0, 0.5, 0], ["Zn", "2n", 0.3163, 0.5, 0.5247]], "relaxed_in": "r²SCAN", "starting_structure": "a guess, made by putting other elements into another crystal's structure, and relaxing or resizing it with learned potentials", "slab": {"atoms": 18, "thickness_A": 15.2, "surface_cell": {"a": 3.79, "b": 7.29, "gamma": 90.0}}}, "ground_state": {"method": "r²SCAN", "program": "our DFT code", "energy_above_hull_meV_per_atom": 2, "magnetic_order": "none"}, "repeats": [{"of": "a slab", "report": ["VASP repeated this slab, with its atoms where our DFT code left them. Its figures, with our DFT code's in brackets, are: surface energy 0.93 J/m² (0.93 J/m²); surface stress 0.1 N/m (-0.1 N/m); work function 2.61 and 3.92 eV (2.59 and 3.90 eV).", "Its runs were for 2 slabs together."]}], "notes_on_the_results": {"notes": ["Another cut of this face gives 0.96 J/m², as the mean of its two sides.", "Another cut of this face gives 1.0 J/m²."]}, "run_times": {"this_property": ["The learned potential PET-OMat, first guess at the structure, which DFT may not use (9 atoms): 8 s on 4 vCPUs (AMD EPYC).", "The learned potential PET-OMat, screening and relaxations of candidate slabs, 3 runs (at most 112 atoms): from 53 s (1 face) to 4.3 min (15 faces) on 16 vCPUs, summing to 6.1 min.", "Our DFT code, r²SCAN relaxation in a fixed cell, 7 runs (cell with vacuum): from 35 s (18 atoms, 50 k-points, 5 steps) to 4.0 min (36 atoms, 30 k-points, 5 steps) on 16 vCPUs, summing to 13 min.", "Our DFT code, r²SCAN single point, 13 runs: from 26 s (9 atoms, 1,080 k-points) to 96 s (54 atoms, 45 k-points, cell with vacuum) on 16 vCPUs, summing to 12 min.", "Together these used 8.5 vCPU-hours.", "These runs were for 7 cuts of its faces together."]}}